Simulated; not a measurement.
{"formula": "Mo2N", "space_group": "I4_1/amd", "property": "core-level shift in X-ray photoemission", "of": {"line": "Mo 3d", "reference": "molybdenum, in space group 229"}, "method": {"name": "r²SCAN without spin–orbit coupling, with a core electron lifted to the Fermi level on one atom in a supercell of 48 atoms, and the valence electrons relaxed (ΔSCF). Our own script subtracts the reference crystal's result", "program": "VASP 6.6.1", "known_error": "In our tests on 43 lines of metals it missed the measured shifts by 0.3 eV on average, and Pd's and Pt's in intermetallics were about 0.6 too high."}, "notes": ["A positive shift is a higher binding energy than the reference's. The initial-state part is from the level's depth in the ground state, and the screening part is positive where the hole is screened less well than in the reference. Satellites, vibrations and surfaces are left out.", "The level's depth is from the crystal's own cell, and the screening part from two runs of the supercell with the same settings, with the hole and without. There the hole's atom is a species of its own, and the others may have softer PAW files.", "The reference was calculated at its measured structure.", "The remaining notes are on the crystal's structure and ground state.", "A real form can lie above another if it is made at high pressure or temperature. DFT can also misrank two forms, as r²SCAN puts rutile above anatase, and hcp Co above bcc."], "caution": "The crystal's structure or ground state is in some doubt; see the notes after the results.", "structure": {"origin_choice": 2, "cell": {"a": 4.256, "c": 7.922}, "sites": [["Mo", "8e", 0, 0.25, 0.1386], ["N", "4a", 0, 0.75, 0.125]], "relaxed_in": "r²SCAN", "starting_structure": "a measured one from the Crystallography Open Database"}, "values": {"binding_energy_from_the_fermi_level_eV": 228.22, "binding_energy_shift_eV": 0.32, "initial_state_part_eV": 0.57, "screening_part_eV": -0.26, "counted_from": "the Fermi level", "reference_counted_from": "the Fermi level"}, "ground_state": {"method": "r²SCAN", "program": "our DFT code", "energy_above_hull_meV_per_atom": 44, "magnetic_order": "none"}, "notes_on_the_results": {"notes": ["The remaining notes are on the crystal's structure and ground state.", "Another structure of this formula, one built by analogy with a form of Tc₂N, in space group P6_3/mmc, lies 25 meV per atom below the crystal."]}, "run_times": {"this_property": ["VASP, r²SCAN ground state with its core levels, 2 runs: 26 s (1 atom, 24×24×24 k-mesh) and 40 s (6 atoms, 1,152 k-points) on 16 vCPUs (AMD EPYC).", "VASP, r²SCAN ΔSCF core-level binding energy from a ground state and a core-hole run, 2 runs: 4.3 min (27 atoms, 4×4×4 k-mesh) and 12 min (48 atoms, 36 k-points) on 16 vCPUs.", "Together these used 4.6 vCPU-hours.", "Its runs, timed or not, include those on its reference."]}}